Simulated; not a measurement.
{"formula": "CuBr", "space_group": "F-43m", "property": "a first look at the mean thermal expansion and, from orthorhombic up, each axis's", "method": {"name": "quasi-harmonic phonons in a learned potential, starting from the crystal as relaxed in r²SCAN", "program": "the learned potential PET-OMat", "settings": {"potential": "PET-OMat"}, "run_in": "PET-OMat", "by_quantity": ["bulk modulus: PET-OMat, Reuss's bound at 300 K, on a structure that the potential relaxed and DFT didn't", "Grüneisen parameter, linear thermal expansion: PET-OMat, quasi-harmonic to first order, on a structure that the potential relaxed and DFT didn't, at 300 K", "heat capacity: PET-OMat, quasi-harmonic to first order, at constant pressure, on a structure that the potential relaxed and DFT didn't, at 300 K", "mean linear thermal expansion: PET-OMat, quasi-harmonic to first order, on a structure that the potential relaxed and DFT didn't"], "in_general": "The potential, not DFT, relaxes the crystal, whose phonons are calculated with it pulled and pushed. Grüneisen's relation gives the expansion, at the volume of 0 K. A potential's phonons can change erratically with strain. Which axis expands most is often wrong. The potential gives the forces and stresses. Our own scripts relax the crystal and take its compliance and force constants by finite differences, phonopy interpolates those, and the scripts sum over the modes.", "caveats": ["This first-order formula was chosen here over the full quasi-harmonic one because it matched measured expansions better, and this crystal may have been among those compared."]}, "notes": ["Thermal expansion, quasi-harmonic to first order, in the learned potential PET-OMat, which learned PBE. The potential itself relaxed the crystal, to 23.17 Å³ per atom, and every value here is for that structure, which DFT didn't relax. The phonons are on a dense mesh, with the crystal pulled and pushed a little. It leaves out electrons, spins, defects, melting and other changes of phase, and any anharmonicity beyond the modes' shift with strain."], "structure": {"cell": {"a": 5.656}, "sites": [["Cu", "4a", 0, 0, 0], ["Br", "4c", 0.25, 0.25, 0.25]], "relaxed_in": "r²SCAN", "starting_structure": "a measured one from the Crystallography Open Database"}, "values": {"mean_linear_thermal_expansion_at_300_K_by_a_learned_potential_in_10⁻⁶/K": 13.3, "mean_linear_thermal_expansion_from_300_to_1000_K_by_a_learned_potential_in_10⁻⁶/K": 13.8, "mean_Grüneisen_parameter_at_300_K_by_a_learned_potential": 1.02, "thermal_pressure_coefficient_at_300_K_by_a_learned_potential_in_MPa/K": 1.77, "Reuss_bulk_modulus_at_300_K_by_a_learned_potential_in_GPa": "42.9 (and 45.7 at 0 K without vibrations)", "heat_capacity_at_constant_pressure_at_300_K_by_a_learned_potential_in_J/(K·mol_of_atoms)": 24.6, "thermal_expansion_along_a_at_300_K_by_a_learned_potential_in_10⁻⁶/K": 13.3, "thermal_expansion_along_b_at_300_K_by_a_learned_potential_in_10⁻⁶/K": 13.3, "thermal_expansion_along_c_at_300_K_by_a_learned_potential_in_10⁻⁶/K": 13.3}, "notes_on_the_results": {"notes": ["At 300 K the mean linear coefficient is 13.3 × 10⁻⁶/K. The mean coefficient is 8.3 at 100 K, 12.4 at 200 K, 13.6 at 400 K, 13.8 at 500 K, 13.9 at 700 K, 14.0 at 1000 K and 14.0 at 1300 K, and averages 13.8 from 300 to 1000 K. The modes and the stiffness are kept as at 0 K, so a real crystal's coefficient usually rises further when hot.", "At 300 K the coefficient is the mean Grüneisen parameter, 1.02, times the heat capacity, 1.73 J/(K cm³), over three times the bulk modulus, 44.5 GPa by Reuss's bound, all at the volume that zero-point motion gives at 0 K. The first two multiply to the thermal pressure coefficient, by which the pressure rises at fixed volume: 1.77 MPa/K.", "The lowest third of the modes, at 39 cm⁻¹ on average and with 66% of their kinetic energy on Cu, have a Grüneisen parameter of −1.67, and add −7.4 × 10⁻⁶/K to the mean coefficient. For the middle third (118 cm⁻¹, 61% on Cu) those are 2.39 and 10.3, and for the highest (153 cm⁻¹, 77% on Br) 2.45 and 10.4.", "Modes with a negative Grüneisen parameter, which stiffen as the crystal swells, take 7.5 × 10⁻⁶/K from the mean coefficient, which is 36% of what the rest adds. They lie at 38 cm⁻¹ on average, with 65% of their kinetic energy on Cu.", "Zero-point motion changes the static crystal's volume by +0.58%, and warming to 300 K by a further +0.76%. That takes the bulk modulus from the static crystal's 45.7 GPa to 42.9. The heat capacity at 300 K is 24.3 J/(K·mol of atoms) at constant volume, and 24.6 at constant pressure."]}, "run_times": {"this_calculation": ["The learned potential PET-OMat, relaxation (2 atoms): 8 s on 4 vCPUs (AMD EPYC).", "The learned potential PET-OMat, relaxation, and quasi-harmonic phonons in supercells (2-atom unit cell): 15 s on 4 vCPUs (AMD EPYC).", "Together these used 92 vCPU-seconds."]}}